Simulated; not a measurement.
{"formula": "AlSiCN", "space_group": "P3m1", "property": "vacancy", "of": {"defect": "Si vacancy", "charge": 0}, "method": {"name": "r²SCAN supercell, relaxed in a fixed cell", "program": "dft", "known_error": "In 25 pure metals the vacancy's energy was 0.3 eV from the measured one on average and up to 1.1 eV off, and five vacancies other than O's in compounds with a gap were 0.2 to 1.1 eV too low; no alloy or metallic compound was checked, and of magnetic compounds only two oxides, whose O vacancies were 0.3 and 0.9 eV too high."}, "notes": ["It is in a supercell of 96 atoms that repeats every 10.0 Å.", "In the compound the chemical potential of Si is at most its element's, and wherever it is lower, the vacancy costs less by as much.", "Only the neutral defect was calculated, though in a crystal with a gap a charged one may cost less.", "The remaining notes are on the crystal's structure and ground state.", "The gap in r²SCAN is typically 20 to 30% too narrow, by our tests."], "caution": "Some of these results are doubtful; see the notes after them.", "structure": {"cell": {"a": 3.091, "c": 5.022}, "sites": [["Al", "1a", 0, 0, 0], ["Si", "1b", "1/3", "2/3", 0.4894], ["C", "1a", 0, 0, 0.6011], ["N", "1b", "1/3", "2/3", 0.1293]], "relaxed_in": "r²SCAN", "starting_structure": "a calculated one from the Materials Project"}, "values": {"formation_energy_with_its_atom_put_in_its_element_eV": 8.52, "the_same_with_no_atom_moved_eV": 9.34, "element_as": "Si (space group Fd-3m)", "change_of_net_moment_muB": 0.0}, "ground_state": {"method": "r²SCAN", "program": "dft", "energy_above_hull_meV_per_atom": 38, "magnetic_order": "none"}, "notes_on_the_results": {"notes": ["Relaxing moves the nearest atoms: 1 N by 0.20 Å outwards; 3 C by 0.21 Å outwards.", "Some of its spins oppose each other, with up to 0.4 μB on one atom. The crystal's gap in r²SCAN is 3.88 eV, and the vacancy leaves 1.0 empty states in it, about 0.6 eV above the valence band, and 1.0 empty states in it, about 1.6 eV above the valence band, and 2.0 empty states in it, about 2.1 eV above the valence band. Its filled levels lie up to about 0.2 eV above the valence band.", "Many real oxides, nitrides and halides trap a hole on one or two anions beside a cation's vacancy, and a functional without exact exchange tends to spread it. So such a vacancy's empty levels may lie much deeper in the gap, and nothing here shows that it is a shallow acceptor.", "A learned potential (PET-OMat) gave DFT its first guess, and found no other low minimum by pushing the atoms around this vacancy."]}, "run_times": {"this_property": ["The learned potential PET-OMat, relaxations of a supercell with a vacancy (95 atoms, 1 defect position): 37 s on 16 vCPUs (Intel Xeon).", "r²SCAN relaxation in a fixed cell, 4 runs (2×2×2 k-mesh): from 18 s (96 atoms, 5 steps) to 68 s (95 atoms, spin-polarised, 7 steps) on 16 vCPUs, summing to 2.3 min.", "r²SCAN single point, 6 runs (95 atoms, spin-polarised): from 21 s (2×2×2 k-mesh) to 75 s (3×3×3 k-mesh) on 16 vCPUs (Intel Xeon), summing to 4.2 min.", "r²SCAN single point, 2 runs (4 atoms): 3 s (648 k-points) and 4 s (192 k-points) on 4 vCPUs (Intel Xeon 6975P-C).", "Together these used 1.9 vCPU-hours.", "Its runs, timed or not, include those on the perfect crystal, but not any shared ones behind its element's energy."]}}